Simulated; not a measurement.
{"formula": "LiCu3TiS4", "space_group": "P-43m", "property": "relaxed structure and ground state", "method": {"name": "PBE", "program": "VASP 6.6.1", "in_general": "The crystal is relaxed with density functional theory in VASP, a plane-wave PAW code, using PBE, a GGA functional, with spin. DFT starts from a learned potential's guess (PET-MAD or PET-OMat) where that lies near the starting structure, and from the starting structure too where the guess goes far. A few collinear magnetic orders are tried wherever a moment survives, and the relaxation keeps the starting symmetry unless such an order lowers it. All this is at 0 K, for perfectly ordered crystals, without zero-point energy, spin–orbit coupling, a Hubbard U or long-range dispersion forces. VASP gives the energies, forces and stresses, and our own optimiser moves the atoms and the cell, with the stress corrected for the finite cutoff."}, "structure": {"cell": {"a": 5.515}, "sites": [["Li", "1a", 0, 0, 0], ["Cu", "3c", 0, 0.5, 0.5], ["Ti", "1b", 0.5, 0.5, 0.5], ["S", "4e", 0.2607, 0.2607, 0.2607]], "relaxed_in": "PBE", "starting_structure": "a calculated one, made by putting other elements into a structure from the Materials Project or the Crystallography Open Database and relaxing it with the learned potential PET-OMat", "before_relaxation": {"space_group": "P-43m", "cell": {"a": 5.496}, "sites": [["Li", "1a", 0, 0, 0], ["Cu", "3c", 0, 0.5, 0.5], ["Ti", "1b", 0.5, 0.5, 0.5], ["S", "4e", 0.2599, 0.2599, 0.2599]]}}, "values": {"volume_Å3_per_atom": 18.64, "density_g_per_cm3": 3.7, "formation_energy_eV_per_atom": -0.85, "band_gap_eV": 1.54, "least_direct_gap_eV": 1.93, "magnetic_order": "none"}, "notes_on_the_results": {"notes": ["Relaxed LiCu₃TiS₄: space group P-43m, 9 atoms in the primitive cell, 18.64 Å³ per atom, 3.70 g/cm³", "Neighbours: Li has 4 S at 2.49 Å [LiS₄ tetrahedron]. Cu has 4 S at 2.36 Å and 2 Ti at 2.76 Å [CuS₄ tetrahedron, angles 105 to 112°]. Ti has 4 S at 2.29 Å and 6 Cu at 2.76 Å [TiS₄ tetrahedron]. S has 1 Ti at 2.29 Å, 3 Cu at 2.36 Å and 1 Li at 2.49 Å. The shortest Li–Cu distance is 3.90 Å and Cu–Cu 3.90 Å.", "Formation energy: −0.850 eV per atom, from bcc Li (space group Im-3m), fcc Cu (space group Fm-3m), hcp Ti (space group P6_3/mmc) and orthorhombic S₈ (space group Fddd).", "Magnetism: no moments survive from a start with parallel spins.", "Band gap (PBE): 1.54 eV, indirect, from R to X. The least direct gap is 1.93 eV, at a point near k = (0.5, 0.5, 0.29). Here k is in the reciprocal axes of the conventional cell."]}, "run_times": {"this_calculation": ["The learned potential PET-MAD, first guess at the structure, which DFT may not use (9 atoms): 12 s on 4 vCPUs (AMD EPYC).", "VASP, PBE single point, 2 runs (9 atoms): 24 s (32 k-points, spin-polarised, light settings) and 24 s (128 k-points) on 16 vCPUs (AMD EPYC).", "The learned potential PET-OMat, finite-difference Hessian to precondition DFT's relaxation (9 atoms): 12 s on 4 vCPUs (AMD EPYC).", "VASP, PBE relaxation (9 atoms, 32 k-points, 2 steps): 24 s on 16 vCPUs (AMD EPYC).", "VASP, PBE single point with band energies (9 atoms, 54 k-points, bands at 106 k-points): 62 s on 16 vCPUs (AMD EPYC).", "Together these used 37 vCPU-minutes."]}}